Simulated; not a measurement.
{"formula": "Ir6Zn5Ge", "space_group": "Cmmm", "property": "Mössbauer parameters", "of": {"nucleus": "193Ir"}, "method": {"name": "r²SCAN", "program": "dft", "known_error": "These runs use's own PAW data, which differ from the ground state's."}, "notes": ["Spin–orbit coupling is left out, which can move the gradients at and beside Ir. In our tests it moved some heavy elements' by next to nothing, and Bi's in Bi₂Se₃ by over half."], "caution": "Some of these results are doubtful; see the notes after them.", "values": {"sites": {"Ir1": {"isomer_shift_mm_per_s": -1.29, "quadrupole_splitting_mm_per_s": -0.77, "Vzz_1e21_V_per_m2": -4.99, "asymmetry": 0.07, "Vzz_axis": "along b"}, "Ir2": {"isomer_shift_mm_per_s": -1.2, "quadrupole_splitting_mm_per_s": 0.84, "Vzz_1e21_V_per_m2": 5.25, "asymmetry": 0.49, "Vzz_axis": "along its bonds to Ge and Zn"}}, "mean_isomer_shift_mm_per_s": -1.23}, "structure": {"cell": {"a": 4.249, "b": 12.755, "c": 6.01}, "sites": [["Ir", "4k", 0, 0, 0.2574], ["Ir", "8n", 0, 0.3373, 0.2513], ["Zn", "2b", 0.5, 0, 0], ["Zn", "4i", 0, 0.1674, 0], ["Zn", "4j", 0, 0.1727, 0.5], ["Ge", "2c", 0.5, 0, 0.5]], "relaxed_in": "r²SCAN", "starting_structure": "a calculated one from the Alexandria database"}, "ground_state": {"method": "r²SCAN", "program": "dft", "energy_above_hull_meV_per_atom": 8, "magnetic_order": "none"}, "notes_on_the_results": {"notes": ["The parameters are for atoms at rest. Velocities are for the γ ray of 73 keV. The splitting has the sign of eQVzz, for the ground level's tabulated quadrupole moment Q of +751 mb (Stone, IAEA, INDC(NDS)-0833, 2021). A site's number counts its element's sites in the structure's order.", "At Ir1, a coarser mesh of k-points changes the quadrupole splitting by 0.06 mm/s.", "At Ir2, a coarser mesh of k-points changes the quadrupole splitting by 0.05 mm/s.", "By Löwdin's projections in the DFT code, Ir1's d orbitals hold 8.35 electrons, and dxy + dx²−y² − (dxz + dyz)/2 − dz² is −0.09, with z along the axis of Vzz; Ir2's d orbitals hold 8.41 electrons, and dxy + dx²−y² − (dxz + dyz)/2 − dz² is +0.09, with z along the axis of Vzz. These counts move charge from anions to cations, so they compare only between sites with like neighbours, and to about 0.03 electron. A positive imbalance makes Vzz more positive, but uneven p orbitals, which aren't counted, often outweigh it.", "The isomer shift is against Ir metal, from the density at the nucleus by a straight line that is fitted to the measured shifts of 7 sites. So few sites make the known error itself unsure, and five of them are complex ions, which we calculated in salts of our own choice."]}, "run_times": {"this_property": ["r²SCAN single point with electric field gradients (12 atoms, 1,152 k-points): 2.9 min on 4 vCPUs (Intel Xeon).", "r²SCAN single point with electric field gradients on a coarser k-mesh as a check (12 atoms, 540 k-points): 24 s on 4 vCPUs (Intel Xeon).", "r²SCAN single point (12 atoms, 540 k-points): 53 s on 4 vCPUs (AMD EPYC).", "Together these used 17 vCPU-minutes."]}}